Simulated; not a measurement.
{"formula": "SbSiSe3", "space_group": "R-3", "property": "surface energy and band edges", "of": {"face": "(1 0 -1 4)", "termination": "Se, with Se at 1.24 Å, Sb at 1.35 Å and Si at 1.77 Å beneath it as cut"}, "method": {"name": "r²SCAN+rVV10 on a slab, with HSE06 for the band edges that are marked so", "program": "dft", "known_error": "In our tests on ten faces, ionisation energies were on average 0.4 eV off in HSE06 and 0.8 in r²SCAN, and up to 1.1 and 1.7 too low (MgO), and seven faces' affinities 0.3 and 0.4 eV off on average, and up to 0.9 and 1.2; the surface energy is untested."}, "notes": ["Layers, chains or molecules can stay where the learned potential left them, with forces under the limit, so the outer atoms' moves are unsure.", "The cut isn't flat, but goes round some atoms.", "The cut breaks 5.8 Sb–Se (2.91 to 2.92 Å) bonds per nm², for the two new faces together.", "The slab is bare and stoichiometric. A learned potential (PET-OMat) chose its cut and starting positions, from which r²SCAN+rVV10 relaxed it, with its middle held. A reconstruction may have been missed.", "The values leave out spin–orbit coupling.", "The remaining notes are on the crystal's structure and ground state.", "Without spin–orbit coupling, a narrow gap in r²SCAN+rVV10 of a compound of Sb, Te, Hg or Tl can be too wide as well as too narrow."], "structure": {"cell": {"a": 6.701, "c": 20.375}, "sites": [["Sb", "6c", 0, 0, 0.1663], ["Si", "6c", 0, 0, 0.4439], ["Se", "18f", 0.0004, 0.3259, 0.5902]], "relaxed_in": "r²SCAN+rVV10", "starting_structure": "a guess, made by putting other elements into a known structure and scaling its cell", "slab": {"atoms": 50, "thickness_A": 19.1, "surface_cell": {"a": 6.7, "b": 10.29, "gamma": 90.0}}}, "values": {"surface_energy_J_per_m2": 0.32, "ionisation_energy_eV": 5.08, "electron_affinity_eV": 4.35, "ionisation_energy_hse06_eV": 5.24, "electron_affinity_hse06_eV": 4.26, "gap_at_face_eV": 0.73, "tensile_surface_stress_averaged_over_directions_N_per_m": 0.4, "outer_atoms_move_out_from_slab_middle_A": {"Se": -0.01}}, "ground_state": {"method": "r²SCAN+rVV10", "program": "dft", "energy_above_hull_meV_per_atom": 24, "magnetic_order": "none"}, "run_times": {"this_property": ["The learned potential PET-OMat, first guess at the structure, which DFT may not use (10 atoms): 8 s on 4 vCPUs (Intel Xeon).", "The learned potential PET-OMat, screening and relaxations of candidate slabs, 3 runs (at most 128 atoms): from 48 s (1 face) to 2.9 min (14 faces) on 16 vCPUs, summing to 5.5 min.", "r²SCAN+rVV10 relaxation in a fixed cell, 6 runs (cell with vacuum): from 10 s (20 atoms, 16 k-points, 4 steps) to 2.2 min (70 atoms, 8 k-points, 6 steps) on 16 vCPUs (AMD EPYC), summing to 5.4 min.", "r²SCAN+rVV10 single point, 9 runs: from 8 s (20 atoms, 25 k-points, cell with vacuum) to 62 s (70 atoms, 10 k-points, cell with vacuum) on 16 vCPUs (AMD EPYC), summing to 4.5 min.", "r²SCAN+rVV10 single point, 3 runs: from 11 s (10 atoms, 5×5×5 k-mesh) to 23 s (10 atoms, 135 k-points) on 4 vCPUs (AMD EPYC), summing to 49 s.", "r²SCAN+rVV10 single point with band energies, 3 runs (cell with vacuum): from 25 s (30 atoms, 25 k-points, bands at 8 k-points) to 2.1 min (70 atoms, 10 k-points, bands at 17 k-points) on 16 vCPUs (AMD EPYC), summing to 4.2 min.", "r²SCAN+rVV10 single point with band energies, 2 runs (10 atoms, bands at 1 k-point): 7 s (81 k-points) and 9 s (4×4×4 k-mesh) on 4 vCPUs (AMD EPYC).", "HSE06 single point with band energies (10 atoms, 4×4×4 k-mesh, bands at 1 k-point): 37 s on 16 vCPUs (AMD EPYC).", "HSE06 single point, 2 runs (cell with vacuum): 4.0 min (20 atoms, 9 k-points) and 23 min (30 atoms, 6 k-points) on 16 vCPUs (AMD EPYC).", "HSE06 single point (50 atoms, 6 k-points, cell with vacuum): 3.6 h on 32 vCPUs (AMD EPYC).", "Together these used 127 vCPU-hours.", "These runs were for 3 cuts of its faces together."]}}